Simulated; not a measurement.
{"series": "XPS lines: S on the dangling bonds in a stack of HfO₂/SiO₂ on Si₀.₇₅Ge₀.₂₅(001)", "what_changes": "the site. The atom with the hole differs too, as each member says", "about": "These values are gathered from the members' own records, and the series may have further members that aren't given here. A pair of members is compared in the methods that have both. The methods disagree on it if two put it in opposite orders, each by more than any stated margin, and it's otherwise too close to tell if one is within that margin. Signs are counted likewise. A percentage is null where the mean size is within the margin. Agreement between methods doesn't show that they're right.", "quantities": [{"quantity": "the change that the defect makes in an atom's O 1s binding energy, in eV, with the defect in charge −1", "methods_and_checks": ["XPS binding energies by ΔSCF in VASP 6.6.1, with plane waves to 420 eV and PAW potentials, in the screened hybrid HSE06, the meta-GGA r²SCAN and the GGA PBEsol, each self-consistent. A binding energy is the total energy with one core electron taken from one atom, less the ground state's, with the atoms held. The valence electrons relax about the hole. The hole is spherical and has no spin, and the other core electrons are frozen, so there are no multiplets, spin–orbit splittings, satellites or widths. The structures were relaxed beforehand in our DFT code's HSE06. The runs have the one k-point (¼, ¼, ¼). The electron leaves the cell, and the hole's periodic images are removed by this study's own solution of Komsa and Pasquarello's model, with the layers' calculated optical permittivities. That leaves a lone hole at its nearest interface, with the thick layer on each side going on for ever, and with any layer of under 8.5 Å between them as it is. No layer has free carriers. The defect has the lowest form that a search found near its site, from starts that were built by rule or proposed by learned potentials. It's named as it was built, and its bonds show what it became. Only a few of the added and near atoms have a hole. Most near ones were picked for a bond to an added atom or for the largest change of their potential in our DFT code, so they aren't typical. Each charge has the spin that a search for lower electronic states found in our DFT code, and keeps it with the hole. Of the charges that stayed at the defect, those given are up to three that HSE06 has lowest as the Fermi level crosses the gap of Si₀.₇₅Ge₀.₂₅, with the one at its top, and the neutral one of a bare O vacancy. None under −4 was tried, and those over +4 only for some impurities and added protons. The defect's own images are removed by that model too, with static permittivities, and its cell is lined up with the clean stack at the far atoms. Each binding energy is calculated as a difference from the same line in a gas, and put on an absolute scale by the measured O 1s at 539.9 eV in H₂O (as given in Huang, J. Chem. Theory Comput., 20, 7990, 2024). A shift uses no measured value. The valence edge of Si₀.₇₅Ge₀.₂₅ is its bulk's, at the layer's middle in the clean stack, in each functional's own bands, and a crystal's includes spin–orbit coupling. Its distance from this cell's last filled level is our DFT code's, with r²SCAN's for PBEsol. A measurement from the Fermi level is higher by that level's height over the edge. Against measurements, this study's HSE06 values (r²SCAN's at metals) were off on average by 0.32 eV (28.4%) in 55 shifts of atoms at interfaces or defects (with the right sign in 50 of the 51 of 0.3 eV or more), 0.33 eV (12.1%) in 16 shifts between layers (with the right sign in 16 of the 16 of 0.3 eV or more) and 0.42 eV (42% of a typical shift of 1 eV) in 38 lines counted from another element's or from a metal's Fermi level. Our marks are 25% with nine right signs in ten for each of the first two groups, and 0.5 eV for the third. By those, the first misses. Without GeO₂'s values, whose miss led us to change Ge's PAW file, the first group was 0.29 eV (26.6%) off, and the first misses. 49 more measured values have no calculated one. A measured peak's assignment to a bonding is itself often inferred, and some were measured on another shell, as Ga's and Ge's 3d. Of the shifts in the first two groups, O's 12 were 0.50 eV (32.1%) off. As a test of the frozen core, HSE06's shifts between gas molecules were set against all-electron ΔSCF in PySCF: O 1s was, on average over 15 shifts, 0.02 eV (1%) off. Each value is one atom's, in one small model, and atoms of one bonding differ by a few tenths of an eV in a glass. The core is frozen but for the hole."], "members": [{"member": "a dangling bond on Si, backed by one Ge, one O and one Si, with S (built at H102), 0.2 Å into the Si₀.₇₅Ge₀.₂₅ from interface 1: O129, 3.0 Å from the defect's centre, with bonds to two Si", "HSE06": -0.49, "r²SCAN": -0.46, "PBEsol": -0.44}, {"member": "a dangling bond on Si, backed by two Ge and one O, with S (built at H114), 0.9 Å into the amorphous SiO₂ from interface 4: O110, 2.2 Å from the defect's centre, with bonds to two Si", "HSE06": -0.59, "r²SCAN": -0.56, "PBEsol": -0.49}, {"member": "a dangling bond on Si, backed by two Ge and one Si, with S (built at H116), 0.2 Å into the Si₀.₇₅Ge₀.₂₅ from interface 4: O276, 3.3 Å from the defect's centre, with bonds to two Si", "HSE06": -0.73, "r²SCAN": -0.71, "PBEsol": -0.7}], "agreement": {"margin": 0.1, "all methods": {"on_each_member's_sign": {"agree": 3, "disagree": 0}, "on_each_pair's_order": {"agree": 2, "disagree": 0, "too_close_to_tell": 1}}, "r²SCAN against HSE06": {"on_each_member's_sign": {"agree": 3, "disagree": 0}, "on_each_pair's_order": {"agree": 2, "disagree": 0, "too_close_to_tell": 1}, "mean_difference": 0.0267, "mean_absolute_difference_as_percent_of_the_mean_size": 4.4, "mean_absolute_difference_in_changes_between_members_as_percent_of_their_mean_size": 4.2}, "PBEsol against HSE06": {"on_each_member's_sign": {"agree": 3, "disagree": 0}, "on_each_pair's_order": {"agree": 2, "disagree": 0, "too_close_to_tell": 1}, "mean_difference": 0.06, "mean_absolute_difference_as_percent_of_the_mean_size": 9.9, "mean_absolute_difference_in_changes_between_members_as_percent_of_their_mean_size": 29.2}}}, {"quantity": "the added atom's S 2p₃/₂ binding energy from the valence edge of Si₀.₇₅Ge₀.₂₅, in eV, with the defect in charge −1", "methods_and_checks": ["XPS binding energies by ΔSCF in VASP 6.6.1, with plane waves to 420 eV and PAW potentials, in the screened hybrid HSE06, the meta-GGA r²SCAN and the GGA PBEsol, each self-consistent. A binding energy is the total energy with one core electron taken from one atom, less the ground state's, with the atoms held. The valence electrons relax about the hole. The hole is spherical and has no spin, and the other core electrons are frozen, so there are no multiplets, spin–orbit splittings, satellites or widths. The structures were relaxed beforehand in our DFT code's HSE06. The runs have the one k-point (¼, ¼, ¼). The electron leaves the cell, and the hole's periodic images are removed by this study's own solution of Komsa and Pasquarello's model, with the layers' calculated optical permittivities. That leaves a lone hole at its nearest interface, with the thick layer on each side going on for ever, and with any layer of under 8.5 Å between them as it is. No layer has free carriers. The defect has the lowest form that a search found near its site, from starts that were built by rule or proposed by learned potentials. It's named as it was built, and its bonds show what it became. Only a few of the added and near atoms have a hole. Most near ones were picked for a bond to an added atom or for the largest change of their potential in our DFT code, so they aren't typical. Each charge has the spin that a search for lower electronic states found in our DFT code, and keeps it with the hole. Of the charges that stayed at the defect, those given are up to three that HSE06 has lowest as the Fermi level crosses the gap of Si₀.₇₅Ge₀.₂₅, with the one at its top, and the neutral one of a bare O vacancy. None under −4 was tried, and those over +4 only for some impurities and added protons. The defect's own images are removed by that model too, with static permittivities, and its cell is lined up with the clean stack at the far atoms. Each binding energy is calculated as a difference from the same line in a gas, and put on an absolute scale by the measured S 2p₃/₂ at 170.2 eV in H₂S (as given in Jolly, Lawrence Berkeley Laboratory report LBL-2565, 1974). A shift uses no measured value. The valence edge of Si₀.₇₅Ge₀.₂₅ is its bulk's, at the layer's middle in the clean stack, in each functional's own bands, and a crystal's includes spin–orbit coupling. Its distance from this cell's last filled level is our DFT code's, with r²SCAN's for PBEsol. A measurement from the Fermi level is higher by that level's height over the edge. Against measurements, this study's HSE06 values (r²SCAN's at metals) were off on average by 0.32 eV (28.4%) in 55 shifts of atoms at interfaces or defects (with the right sign in 50 of the 51 of 0.3 eV or more), 0.33 eV (12.1%) in 16 shifts between layers (with the right sign in 16 of the 16 of 0.3 eV or more) and 0.42 eV (42% of a typical shift of 1 eV) in 38 lines counted from another element's or from a metal's Fermi level. Our marks are 25% with nine right signs in ten for each of the first two groups, and 0.5 eV for the third. By those, the first misses. Without GeO₂'s values, whose miss led us to change Ge's PAW file, the first group was 0.29 eV (26.6%) off, and the first misses. 49 more measured values have no calculated one. A measured peak's assignment to a bonding is itself often inferred, and some were measured on another shell, as Ga's and Ge's 3d. As a test of the frozen core, HSE06's shifts between gas molecules were set against all-electron ΔSCF in PySCF: S 2p was, on average over 2 shifts, 0.52 eV (7%) too large. Each value is one atom's, in one small model, and atoms of one bonding differ by a few tenths of an eV in a glass. The core is frozen but for the hole."], "members": [{"member": "a dangling bond on Si, backed by one Ge, one O and one Si, with S (built at H102), 0.2 Å into the Si₀.₇₅Ge₀.₂₅ from interface 1: S290, added, with bonds to one Si", "HSE06": 159.21, "r²SCAN": 159.5, "PBEsol": 159.88}, {"member": "a dangling bond on Si, backed by two Ge and one O, with S (built at H114), 0.9 Å into the amorphous SiO₂ from interface 4: S290, added, with bonds to one Si", "HSE06": 159.69, "r²SCAN": 160.01, "PBEsol": 160.31}, {"member": "a dangling bond on Si, backed by two Ge and one Si, with S (built at H116), 0.2 Å into the Si₀.₇₅Ge₀.₂₅ from interface 4: S290, added, with bonds to two Si", "HSE06": 161.38, "r²SCAN": 161.61, "PBEsol": 161.82}], "agreement": {"margin": 0.1, "all methods": {"on_each_member's_sign": {"agree": 3, "disagree": 0}, "on_each_pair's_order": {"agree": 3, "disagree": 0}}, "r²SCAN against HSE06": {"on_each_member's_sign": {"agree": 3, "disagree": 0}, "on_each_pair's_order": {"agree": 3, "disagree": 0}, "mean_difference": 0.28, "mean_absolute_difference_as_percent_of_the_mean_size": 0.2, "mean_absolute_difference_in_changes_between_members_as_percent_of_their_mean_size": 4.1}, "PBEsol against HSE06": {"on_each_member's_sign": {"agree": 3, "disagree": 0}, "on_each_pair's_order": {"agree": 3, "disagree": 0}, "mean_difference": 0.577, "mean_absolute_difference_as_percent_of_the_mean_size": 0.4, "mean_absolute_difference_in_changes_between_members_as_percent_of_their_mean_size": 10.6}}}, {"quantity": "the change that the defect makes in an atom's Si 2p binding energy, in eV, with the defect in charge −1", "methods_and_checks": ["XPS binding energies by ΔSCF in VASP 6.6.1, with plane waves to 420 eV and PAW potentials, in the screened hybrid HSE06, the meta-GGA r²SCAN and the GGA PBEsol, each self-consistent. A binding energy is the total energy with one core electron taken from one atom, less the ground state's, with the atoms held. The valence electrons relax about the hole. The hole is spherical and has no spin, and the other core electrons are frozen, so there are no multiplets, spin–orbit splittings, satellites or widths. The structures were relaxed beforehand in our DFT code's HSE06. The runs have the one k-point (¼, ¼, ¼). The electron leaves the cell, and the hole's periodic images are removed by this study's own solution of Komsa and Pasquarello's model, with the layers' calculated optical permittivities. That leaves a lone hole at its nearest interface, with the thick layer on each side going on for ever, and with any layer of under 8.5 Å between them as it is. No layer has free carriers. The defect has the lowest form that a search found near its site, from starts that were built by rule or proposed by learned potentials. It's named as it was built, and its bonds show what it became. Only a few of the added and near atoms have a hole. Most near ones were picked for a bond to an added atom or for the largest change of their potential in our DFT code, so they aren't typical. Each charge has the spin that a search for lower electronic states found in our DFT code, and keeps it with the hole. Of the charges that stayed at the defect, those given are up to three that HSE06 has lowest as the Fermi level crosses the gap of Si₀.₇₅Ge₀.₂₅, with the one at its top, and the neutral one of a bare O vacancy. None under −4 was tried, and those over +4 only for some impurities and added protons. The defect's own images are removed by that model too, with static permittivities, and its cell is lined up with the clean stack at the far atoms. Each binding energy is calculated as a difference from the same line in a gas, and put on an absolute scale by the measured Si 2p at 107.3 eV in SiH₄ (as given in Ozaki, arXiv:1607.05544, 2016). A shift uses no measured value. The valence edge of Si₀.₇₅Ge₀.₂₅ is its bulk's, at the layer's middle in the clean stack, in each functional's own bands, and a crystal's includes spin–orbit coupling. Its distance from this cell's last filled level is our DFT code's, with r²SCAN's for PBEsol. A measurement from the Fermi level is higher by that level's height over the edge. Against measurements, this study's HSE06 values (r²SCAN's at metals) were off on average by 0.32 eV (28.4%) in 55 shifts of atoms at interfaces or defects (with the right sign in 50 of the 51 of 0.3 eV or more), 0.33 eV (12.1%) in 16 shifts between layers (with the right sign in 16 of the 16 of 0.3 eV or more) and 0.42 eV (42% of a typical shift of 1 eV) in 38 lines counted from another element's or from a metal's Fermi level. Our marks are 25% with nine right signs in ten for each of the first two groups, and 0.5 eV for the third. By those, the first misses. Without GeO₂'s values, whose miss led us to change Ge's PAW file, the first group was 0.29 eV (26.6%) off, and the first misses. 49 more measured values have no calculated one. A measured peak's assignment to a bonding is itself often inferred, and some were measured on another shell, as Ga's and Ge's 3d. Of the shifts in the first two groups, Si's 36 were 0.20 eV (10.8%) off. As a test of the frozen core, HSE06's shifts between gas molecules were set against all-electron ΔSCF in PySCF: Si 2p was, on average over 5 shifts, 0.26 eV (12%) too large. Each value is one atom's, in one small model, and atoms of one bonding differ by a few tenths of an eV in a glass. The core is frozen but for the hole."], "members": [{"member": "a dangling bond on Si, backed by one Ge, one O and one Si, with S (built at H102), 0.2 Å into the Si₀.₇₅Ge₀.₂₅ from interface 1: Si91, bonded to the added S, with bonds to one Ge, one O, one S and one Si", "HSE06": -0.68, "r²SCAN": -0.67, "PBEsol": -0.61}, {"member": "a dangling bond on Si, backed by two Ge and one O, with S (built at H114), 0.9 Å into the amorphous SiO₂ from interface 4: Si4, bonded to the added S, with bonds to two Ge, one O and one S", "HSE06": -0.35, "r²SCAN": -0.34, "PBEsol": -0.3}, {"member": "a dangling bond on Si, backed by two Ge and one Si, with S (built at H116), 0.2 Å into the Si₀.₇₅Ge₀.₂₅ from interface 4: Si6, bonded to the added S, with bonds to two Ge, one S and one Si", "HSE06": 0.15, "r²SCAN": 0.14, "PBEsol": 0.15}], "agreement": {"margin": 0.1, "all methods": {"on_each_member's_sign": {"agree": 3, "disagree": 0}, "on_each_pair's_order": {"agree": 3, "disagree": 0}}, "r²SCAN against HSE06": {"on_each_member's_sign": {"agree": 3, "disagree": 0}, "on_each_pair's_order": {"agree": 3, "disagree": 0}, "mean_difference": 0.00333, "mean_absolute_difference_as_percent_of_the_mean_size": 2.5, "mean_absolute_difference_in_changes_between_members_as_percent_of_their_mean_size": 2.4}, "PBEsol against HSE06": {"on_each_member's_sign": {"agree": 3, "disagree": 0}, "on_each_pair's_order": {"agree": 3, "disagree": 0}, "mean_difference": 0.04, "mean_absolute_difference_as_percent_of_the_mean_size": 10.2, "mean_absolute_difference_in_changes_between_members_as_percent_of_their_mean_size": 8.4}}}]}